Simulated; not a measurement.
{"property": "adsorption energy", "adsorbate": "EtOH", "adsorbate_name": "ethanol", "adsorbate_formula": "C2H6O", "surface": "TiN(111), with a full layer of O in the places of the next N", "series": ["Adsorption of water and the alcohols, ROH, on TiN(111), with a full layer of O in the places of the next N, changing the group R", "Adsorption of ethyl compounds, EtX, on TiN(111), with a full layer of O in the places of the next N, changing the head group X", "Adsorption of EtOH on TiN(111), changing how the surface is ended"], "definition": "The energy of the slab with one adsorbate, less those of the relaxed clean slab and the free adsorbate, so that a negative one means binding. It has no zero-point, thermal or spin–orbit term.", "method": "Plane-wave PAW DFT, with a dipole correction and Gaussian smearing of 0.2 eV, extrapolated to none. r²SCAN+rVV10 relaxed the slabs at a cutoff of 570 eV with a shifted 2×2 mesh, and their energies are single points with a shifted 3×3 mesh. rev-vdW-DF2 and vdW-DF2 each relaxed the lowest structure and its references again, with no search of its own (so a looser form may be lower in it) and with the slab scaled to its own lattice, at 510 eV (570 for vdW-DF2). The free adsorbate is in a box, at Γ with 0.01 eV of smearing, relaxed from a conformer that the learned potential OrbMol chose. The DFT code's cutoffs are the middle of a smooth edge, and its single points have its search for lower electronic states. The slab's runs have no spin.", "slab": "The slab was cut from the bulk crystal, with 7 atomic layers, of which 4 are Ti. The lowest 3 are held at the bulk's places. A held layer of O covers its back. Its cell has 48 Ti, 36 N and 24 O, and one adsorbate on one side, which is 1.08 per nm².", "search": "The learned potential PET-MAD with D3 and another learned potential proposed poses from 240 starts and 48 further moves. DFT took a few steps in 10 trials, and went on to relax 5. The search was for the whole molecule, and didn't look for its reactions, whose products may lie much lower. Starts were put in contact, so a barrier may lie between the gas and a structure here.", "known_errors": "This sort of face wasn't checked against measurements. On others r²SCAN+rVV10 mostly bound small adsorbates too strongly, with mean errors of 23% for atoms, radicals and CO on bare metals, 31% for other molecules there and 41% on bare conducting compounds. Against the RPA on its own structures, on Cu, Ru, Mo and TiN, r²SCAN+rVV10 bound molecules more strongly by 0.42 eV on average (44%, in 38 cases), and atoms and radicals by 0.45 eV (12%, in 17). rev-vdW-DF2 did so by 21% and 13%. In 70 random cases, two searches that were at least as thorough as this one differed by over 0.05 eV in five (by up to 1.2 eV, or about 50%), and in a sixth only one of them found a minimum with the molecule whole. So a lower structure is missed in a few per cent or more. In 25 cases, 1.3 to 2 times the area moved the energy by 0.02 eV on average (1%), and 0.19 at most. On ten metallic faces two more held layers moved CO's and O's energies by 0.06 eV on average (2%), and by 0.13 at most.", "notes": ["The full, ordered layer is an idealised ending."], "doubts": ["Some of these results are doubtful; see the notes after them."], "adsorption_energy_eV": {"r²SCAN+rVV10": -0.54, "rev-vdW-DF2": -0.42, "vdW-DF2": -1.06}, "agreement": "The 3 functionals agree on the sign. They span 0.64 eV, or 119% of r²SCAN+rVV10's value.", "log10_of_the_desorption_rate_per_s": {"about": "Only an estimate, which takes the binding energy for the barrier. Its prefactor of 1e16 per second is assumed, and could be off by two or three powers of ten. Each 0.1 eV of error in the energy is about another, and r²SCAN+rVV10 mostly binds too strongly, so the true rate is probably higher, and may lie outside the range. A reaction may come first.", "150 °C": {"r²SCAN+rVV10": 10, "range_over_the_functionals": [3, 11]}, "300 °C": {"r²SCAN+rVV10": 11, "range_over_the_functionals": [7, 12]}}, "in_r²SCAN+rVV10": {"geometry": {"about": "A bond here is a distance within 0.4 Å of the sum of two covalent radii, or 0.3 Å with H.", "binding": "Its O is bonded to 1 Ti of the surface.", "bonds_to_the_surface": {"adsorbate O (which had bonds to 1 C and 1 H) to surface Ti (which had 3 N and 3 O among its neighbours)": {"ang": [2.18], "bond_index_ICOBI": [0.34]}}, "height_of_its_lowest_O_over_the_outermost_O_ang": 1.86, "its_most_changed_bonds_free_and_adsorbed_ang": {"C–O": [[1.426, 1.452]]}, "angles_free_and_adsorbed_deg": {"at its bonded O": [[108.3], [110.7]]}, "largest_move_in_the_slab_but_for_H_ang": {"Ti": 0.62}, "shortest_distance_to_its_periodic_images_ang": 7.54}, "parts_of_the_energy_eV": {"straining_the_slab": 0.68, "straining_the_adsorbate": 0.05, "joining_the_two_in_those_shapes": -1.27}, "rVV10's_term_within_the_whole_eV": -0.24, "bader_charges_e": {"net_on_the_adsorbate's_atoms": 0.1, "at_its_closest_bonds_before_and_after": {"adsorbate O (which had bonds to 1 C and 1 H)": [-1.11, -1.13], "surface Ti (which had 3 N and 3 O among its neighbours)": [2.09, 2.2]}}, "dipole_of_the_free_adsorbate_debye": 1.54, "work_function_clean_and_covered_eV": [5.64, 4.21], "d_band_centre_of_the_clean_site_from_the_fermi_level_eV": {"Ti": 0.69}, "other_relaxed_structures": [{"binding": "No atom of it is within bonding distance of the surface. It donates 1 hydrogen bond.", "energy_from_the_same_zero_eV": -0.32}], "structure": {"about": "In Å, from the slab's nearest atom, with z along the outward normal.", "cell_ang": [[10.347, 0.0, 0.0], [-5.174, 8.961, 0.0], [0.0, 0.0, 30.0]], "adsorbate": ["C -1.05 1.69 3.51", "C 0.23 1.04 3.03", "O -0.03 -0.10 2.18", "H -1.65 1.00 4.09", "H -1.64 2.06 2.67", "H -0.80 2.54 4.15", "H 0.83 1.72 2.43", "H 0.84 0.68 3.87", "H -0.81 -0.58 2.48"], "nearest_atoms_of_the_slab": ["Ti 0.00 0.00 0.00", "O -0.92 -1.56 0.36", "O -0.89 1.57 0.34", "O 1.80 0.03 0.35", "O 1.72 3.01 0.31", "O -3.45 3.01 0.31", "O -3.45 0.01 0.31", "O -0.87 4.50 0.31", "Ti 0.02 3.02 -0.71", "Ti -2.61 1.51 -0.70", "Ti 2.60 1.54 -0.70", "Ti -2.61 -1.47 -0.70", "O 1.72 -2.98 0.31"]}}, "as_the_other_functionals_relaxed_it": {"rev-vdW-DF2": {"lattice_longer_by_percent": 0.1, "bond_from_its_O_to_Ti_ang": 2.21}, "vdW-DF2": {"lattice_longer_by_percent": 2.5, "binding": "Its O is bonded to 1 Ti of the surface. Within the slab 3 Ti–N bonds opened.", "bond_from_its_O_to_Ti_ang": 2.11}}, "orbital_levels_from_the_vacuum_eV": {"about": "An empty level within 1.2 eV of the vacuum is left out.", "r²SCAN+rVV10": {"free_adsorbate": {"highest_filled": -6.51}}}, "notes_on_the_results": {"doubts": ["In vdW-DF2 the adsorbate moved the slab otherwise than in r²SCAN+rVV10, by up to 0.9 Å."]}, "runs_below": "They are those on the slab with its adsorbate, and any that ran out of memory. The references' had like inputs, and are left out with their warnings. The first steps were stopped after six on purpose, which the DFT code can call a failure.", "run_times": ["relaxations with a learned potential, and not DFT (117 atoms): 20 s on one shared H100.", "search for poses with the learned potential PET-MAD-S 1.6.0 and D3 (117 atoms): 1,071 s on 16 vCPUs (AMD EPYC).", "r²SCAN+rVV10 first steps from several poses in the DFT code, 3 runs (117 atoms): 629 to 1,232 s each on 8 vCPUs (AMD EPYC).", "r²SCAN+rVV10 relaxation, 5 runs (117 atoms): 162 to 927 s each on 8 vCPUs (AMD EPYC).", "run in the DFT code that needed more memory, 2 runs: 558 to 1,287 s each on 8 vCPUs (AMD EPYC).", "r²SCAN+rVV10 single point (117 atoms): 654 s on 16 vCPUs (AMD EPYC).", "r²SCAN+rVV10 single point, 3 runs (117 atoms): 655 to 816 s each on 8 vCPUs (AMD EPYC).", "rev-vdW-DF2 relaxation (117 atoms): 563 s on 8 vCPUs (AMD EPYC).", "rev-vdW-DF2 single point (117 atoms): 186 s on 8 vCPUs (AMD EPYC).", "vdW-DF2 relaxation (117 atoms): 1,390 s on 8 vCPUs (AMD EPYC).", "vdW-DF2 single point (117 atoms): 202 s on 8 vCPUs (AMD EPYC)."]}